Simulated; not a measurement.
{"formula": "SrSnSi3O9", "space_group": "P-6c2", "property": "refractive index and optical absorption", "method": {"name": "r²SCAN by independent particles, moved to HSE06's gap, without excitons, local fields, phonons or spin–orbit coupling", "program": "dft", "known_error": "In our tests on 54 crystals with direct gaps over 1.2 eV, it missed the refractive index measured below the gap by 3% on average, while Abbe numbers were about a quarter too high, and absorption near the edge was often only half the measured."}, "notes": ["The remaining notes are on the crystal's structure and ground state.", "The gap in r²SCAN is typically 20 to 30% too narrow, by our tests."], "values": {"refractive_index_at_long_wavelengths": 1.62, "electronic_permittivity": 2.62, "refractive_index_at_589_nm": 1.63, "refractive_index_at_589_nm_by_polarisation": {"across c": 1.64, "along c": 1.62}, "birefringence_at_long_wavelengths": 0.013, "birefringence_at_589_nm": 0.014, "abbe_number": 70, "onset_of_direct_absorption_at_1_per_μm_eV": 6.88, "onset_above_band_gap_eV": 1.15, "onset_of_direct_absorption_at_10_per_μm_eV": 7.33, "direct_absorption_at_589_nm_per_μm": 0, "efficiency_of_an_ideal_solar_cell_0.5_μm_thick_by_direct_absorption_percent": 0.0}, "structure": {"cell": {"a": 6.614, "c": 9.902}, "sites": [["Sr", "2a", 0, 0, 0], ["Sn", "2c", "1/3", "2/3", 0], ["Si", "6k", 0.4379, 0.0497, 0.25], ["O", "6k", 0.4157, 0.2852, 0.25], ["O", "12l", 0.0873, 0.3969, 0.1135]], "relaxed_in": "r²SCAN", "starting_structure": "a guess, made by putting other elements into another crystal's structure, and relaxing or resizing it with learned potentials"}, "ground_state": {"method": "r²SCAN", "program": "dft", "energy_above_hull_meV_per_atom": 0, "magnetic_order": "none"}, "notes_on_the_results": {"notes": ["Every transition is moved up by 1.16 eV, which makes the least direct gap 5.93 eV, as in HSE06. The band gap in HSE06 is 5.73 eV, and without phonons nothing is absorbed between the two.", "The transition across r²SCAN's least direct gap, at Γ, is forbidden or nearly so: its Kane energy 2|p|²/m is under 0.01 eV. The first transition at that point whose mean Kane energy is 1 eV or more lies 1.06 eV higher.", "Direct absorption that is under 1 per μm, but can still matter in a thick piece, begins at the least direct gap of 5.93 eV.", "Some polarisation reaches 1 per μm at 6.31 eV, and at 6.98 eV all of them do, a spread of 0.67 eV. By axis, it is first reached at 6.98 eV across c and 6.31 eV along c.", "Up to 13 eV, the mean ε₂, smoothed, has peaks of 1.1 at 8.2 eV, 2.6 at 10.8 eV and 3.1 at 12.3 eV.", "The onsets share the error of HSE06's gap. In our tests on crystals other than halides to which it gave 4 to 6 eV, HSE06 missed 14 measured band gaps by 0.4 eV on average, nearly always too narrow, and 28 edges of absorption by as much, either way."]}, "run_times": {"this_property": ["HSE06 single point with band energies (28 atoms, 18 k-points, bands at 2 k-points): 35 s on 16 vCPUs (AMD EPYC).", "r²SCAN single point with independent-particle optics, 2 runs (28 atoms, 75 k-points): 32 s (1 k-point for the optics, 62 empty bands) and 9.4 min (92 empty bands) on 4 vCPUs (AMD EPYC).", "Together these used 49 vCPU-minutes."]}}